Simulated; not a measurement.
{"formula": "Y8Ge3BiTe4", "space_group": "R-3m", "property": "electric field gradients and quadrupole couplings", "method": {"name": "r²SCAN+rVV10", "program": "dft", "known_error": "In our tests on 74 crystals, 83 quadrupole couplings of various elements lay typically 10% from the measured ones, and within 25% four times in five, though small ones can be far off."}, "notes": ["The gradients are for atoms at rest. Vzz is the tensor's principal value of largest size. A coupling is the size of eQVzz/h, for the isotope's tabulated quadrupole moment Q (Stone, IAEA, INDC(NDS)-0833, 2021, and for Bi arXiv:2503.19488). A site's number counts its element's sites in the structure's order. The gradients are calculated with harder PAW data than usual, which can change the gradients at elements other than Bi by about a tenth.", "Spin–orbit coupling is left out, which can move the gradients at and beside Bi and Te. In our tests it moved some heavy elements' by next to nothing, and Bi's in Bi₂Se₃ by over half."], "caution": "Some of these results are doubtful; see the notes after them.", "values": {"sites": {"Y1": {"Vzz_1e21_V_per_m2": 0.51, "asymmetry": 0.0}, "Y2": {"Vzz_1e21_V_per_m2": 1.14, "asymmetry": 0.74}, "Ge": {"Vzz_1e21_V_per_m2": 1.07, "asymmetry": 0.0, "isotope": "73Ge", "quadrupole_coupling_size_MHz": 5.09, "highest_NQR_line_MHz": 0.848}, "Bi": {"Vzz_1e21_V_per_m2": 3.6, "asymmetry": 0.0, "Vzz_axis": "along c", "isotope": "209Bi", "quadrupole_coupling_size_MHz": 36.7, "highest_NQR_line_MHz": 6.12}, "Te1": {"Vzz_1e21_V_per_m2": 0.76, "asymmetry": 0.0}, "Te2": {"Vzz_1e21_V_per_m2": 2.31, "asymmetry": 0.94}}}, "structure": {"cell": {"a": 8.568, "c": 21.247}, "sites": [["Y", "6c", 0, 0, 0.2399], ["Y", "18h", 0.1595, 0.8405, 0.0918], ["Ge", "9d", 0.5, 0, 0.5], ["Bi", "3b", 0, 0, 0.5], ["Te", "3a", 0, 0, 0], ["Te", "9e", 0.5, 0, 0]], "relaxed_in": "r²SCAN+rVV10", "starting_structure": "a calculated one from the Alexandria database"}, "ground_state": {"method": "r²SCAN+rVV10", "program": "dft", "energy_above_hull_meV_per_atom": 3, "magnetic_order": "none"}, "notes_on_the_results": {"notes": ["By Löwdin's projections, Bi's p orbital along the axis of Vzz holds 1.34 electrons, and the two across it 1.31 each on average. These counts move charge from anions to cations, so they compare only between sites with like neighbours, and to about 0.03 electron. In our tests an imbalance of under 0.2 electron followed the gradient poorly.", "At Y1, Y2, Ge, Te1 and Te2, a coarser mesh of k-points may change the gradient by up to a quarter, or by 0.04 × 10²¹ V/m² where it is small.", "Where the asymmetry is near 1, Vzz's sign and axis say little."]}, "run_times": {"this_property": ["r²SCAN+rVV10 single point with electric field gradients, 2 runs (16 atoms, 800 eV cutoff): 33 s (6×6×6 k-mesh) and 81 s (432 k-points) on 16 vCPUs.", "r²SCAN+rVV10 single point (16 atoms, 8×8×8 k-mesh): 27 s on 16 vCPUs (AMD EPYC).", "Together these used 38 vCPU-minutes."]}}